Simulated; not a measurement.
{"material": "amorphous SiO₂/largely crystalline HfO₂ with an oxide layer of 75% Sc and 25% Sm", "family": "dipole layers between amorphous silica and largely crystalline hafnia", "design": {"dopant": "Sm", "codopant": "Sc", "share": 75}, "added_cations_1e14_per_cm2": {"Sc": 5.44, "Sm": 1.81}, "method": "Learned potentials made this structure. NEP89 quenched the two films, and PET-MAD relaxed them, and then, with every mass set to 25 u, melted the middle of the stack at 5000 K, held it at 3200 K for 4.5 ps, cooled it to 1400 K in 9 ps and then to 100 K, and relaxed it. r²SCAN in our DFT code at 500 eV (PAW, Γ point, dipole correction) then relaxed it for up to 12 steps, towards 0.12 eV/Å. Atoms tagged 0 stayed where the potentials put them, and those tagged 2 moved as one body. The undoped stacks' and crystalline oxides' values were calculated beforehand in our DFT code, with the same PAW files. A threshold shift is the vacuum step of a blank, which is the same stack with a layer of HfO₂, less this stack's. The learned potential is poor for open 4f shells, so it melted Y in place of Sm, and only the DFT relaxation tells the two apart. There Sm is trivalent, with its 4f electrons held in the core, so their levels are left out of the gap.", "check_against_measurements": "This method missed its check: for six elements, differences between mean shifts were 0.32 V off, where 0.25 was allowed and predicting no change gives 0.44. That supports a large change's direction, and not its size. The other quantities are unchecked. Measured with Sc alone, in other stacks: −0.05 V for a whole film of its oxide, with fixed charge taken out (Adachi et al., ECS Transactions 11(4), 157, 2007). No measured shift was compared for Sm.", "limits": "There is no silicon channel, gate metal or fixed charge, and the layer was put at the interface by hand. The potentials have no explicit long-range electrostatics. PET-MAD's energies favour large dipoles more than r²SCAN's do, so it probably exaggerates differences between layers. The slab's free faces can set its gap. The melt's height is fixed by an assumed volume for each oxide, which the added thickness mostly repeats.", "note": "This is one small glass. Its step scatters from glass to glass by 0.6 to 1.2 V, depending on the layer, so only the mean of many is a prediction. A state's shares are as our DFT code divides it among the atoms, and another division would give other shares.", "caution": "Some of these results are doubtful; see the notes after them.", "zero_of_the_shifts": "The blank only adds HfO₂ to HfO₂, which should shift nothing, yet its vacuum step lies 0.26 ± 0.05 V from that of the stack with no layer, for an unknown cause. So the zero of these shifts is unsure by about that much, and those from the blank were mostly more negative than the measured ones. This layer's mean shift is negative from the blank and positive from the stack with no layer, so the calculation doesn't show which way it moves a threshold.", "threshold_shift_of_all_cells_V": {"mean": -0.193, "standard_error": 0.064, "cells": 128, "mean_from_the_stack_with_no_layer": 0.072}, "r2SCAN": {"vacuum_step_hafnia_less_silica_eV": -1.818, "slab_gap_eV": 4.15, "highest_filled_state_shares": {"O": 0.95, "Si": 0.0, "Hf": 0.02, "Sm": 0.0, "Sc": 0.03}, "lowest_empty_state_shares": {"O": 0.39, "Si": 0.0, "Hf": 0.59, "Sm": 0.0, "Sc": 0.01}, "threshold_shift_V": 0.191, "largest_force_left_eV_per_angstrom": 0.208, "dopants": {"Sc": {"effective_coordination_number": 4.46, "oxygen_bond_angstrom": 2.022, "share_of_its_oxygens_on_Si": 0.36, "share_of_its_oxygens_on_Hf": 0.6}, "Sm": {"effective_coordination_number": 6.13, "oxygen_bond_angstrom": 2.391, "share_of_its_oxygens_on_Si": 0.67, "share_of_its_oxygens_on_Hf": 0.17}}, "Si_O_Si_bridges": 42, "oxygens_on_one_Si": 13, "O_O_bonds": 0}, "structure_from_the_learned_potentials": {"cell_angstrom": [10.5, 10.5, 29.0], "elements": "O O O Si O Si Si Si O O O O O O Si O Si Si O O O O O O Si O Si O O Si Si Si O Si O O O Si Si O O O O O O O O Si O O O Si O Si O O O O O O Si O Si O Si O Si O Si O Si O O O O O O O Hf O O O O O O Hf Hf Hf O Hf O Hf O O Hf O O O O O O O O O O Hf O O Hf O O O O Hf O Hf Hf O O O O Hf O Hf O O Hf O O O Hf Hf O O Hf Hf Hf Hf O Hf Hf O O Hf O O O Sm Sc Sc Sm Sc O O Sc O O Sc Sc O O O O O", "tags": "10100011111111100111100011000101010111110011101110101110000000100111000011211211212212221111122212121121122211221111222221211221111121222221222111111111111111111111", "positions_angstrom": [[3.207, 8.753, 10.954], [4.009, 0.845, 5.85], [2.951, 0.723, 19.196], [4.506, 9.771, 5.965], [3.148, 3.468, 6.317], [2.521, 4.906, 6.913], [3.58, 4.977, 9.841], [9.142, 2.945, 9.354], [4.929, 10.122, 12.273], [9.574, 4.67, 11.828], [9.761, 2.122, 12.908], [10.383, 7.922, 16.448], [2.788, 6.048, 10.716], [8.517, 6.937, 12.442], [5.994, 9.199, 11.46], [4.399, 2.02, 8.21], [7.486, 9.611, 6.156], [4.112, 2.155, 9.856], [3.598, 2.534, 13.513], [3.366, 0.867, 10.533], [9.316, 8.597, 10.429], [7.993, 0.663, 6.015], [10.472, 0.589, 6.399], [8.596, 8.468, 5.742], [3.397, 10.199, 11.665], [9.742, 9.271, 13.067], [9.773, 7.464, 6.298], [3.448, 8.718, 5.253], [9.188, 4.302, 8.427], [2.517, 3.788, 13.582], [3.411, 1.947, 6.912], [8.201, 5.501, 11.703], [0.634, 7.739, 5.408], [10.397, 3.235, 11.926], [2.069, 1.305, 7.57], [1.408, 7.469, 12.397], [2.364, 10.343, 12.932], [8.834, 8.46, 11.985], [2.16, 7.494, 10.999], [7.884, 2.91, 10.336], [2.666, 6.396, 6.205], [0.243, 10.16, 8.795], [7.623, 6.032, 10.249], [3.166, 3.448, 10.139], [1.404, 3.593, 12.421], [9.349, 5.873, 6.225], [5.941, 9.775, 9.932], [1.254, 8.746, 16.568], [1.186, 7.797, 9.767], [8.902, 1.745, 8.293], [5.441, 2.504, 10.698], [9.834, 4.478, 6.938], [5.144, 5.234, 10.176], [6.772, 2.978, 11.49], [10.43, 2.768, 10.334], [1.863, 9.152, 7.094], [10.144, 7.732, 7.874], [6.03, 9.548, 5.383], [9.42, 3.087, 6.133], [0.948, 4.583, 7.087], [9.185, 1.55, 6.693], [3.348, 5.159, 8.271], [6.078, 6.54, 10.184], [7.209, 9.273, 7.719], [2.166, 7.961, 5.979], [7.48, 9.443, 12.128], [10.423, 8.6, 9.22], [6.989, 4.478, 12.174], [1.078, 0.036, 7.455], [4.611, 9.432, 7.562], [5.838, 8.989, 8.517], [5.655, 7.423, 8.905], [1.734, 3.368, 15.022], [7.526, 8.008, 15.457], [1.688, 4.406, 23.694], [6.163, 2.725, 17.859], [0.785, 2.869, 17.908], [4.127, 0.897, 23.744], [4.909, 4.546, 18.026], [8.971, 4.538, 16.566], [1.724, 2.66, 21.737], [8.888, 6.396, 18.65], [1.687, 0.906, 23.69], [6.94, 7.901, 23.695], [0.522, 0.894, 20.048], [5.565, 4.401, 22.221], [0.317, 4.403, 22.219], [8.233, 6.15, 23.319], [3.856, 4.969, 16.37], [9.386, 0.53, 18.02], [8.417, 4.312, 19.959], [9.816, 4.506, 18.401], [1.074, 5.567, 17.848], [4.13, 4.399, 23.745], [5.565, 0.899, 22.222], [9.378, 0.902, 23.747], [4.806, 7.847, 13.971], [1.726, 9.651, 21.736], [0.56, 9.96, 17.87], [9.381, 4.401, 23.744], [8.766, 2.594, 18.252], [0.551, 7.892, 20.068], [9.696, 2.654, 21.929], [5.714, 1.099, 19.994], [3.404, 3.121, 18.404], [8.231, 9.649, 23.32], [9.701, 9.654, 21.931], [4.448, 2.649, 21.931], [4.524, 7.793, 18.485], [0.823, 4.411, 20.089], [6.975, 6.152, 21.735], [9.699, 6.152, 21.925], [2.056, 7.762, 15.289], [7.278, 2.576, 19.703], [6.08, 7.844, 19.979], [7.872, 2.939, 16.379], [8.23, 2.651, 23.321], [4.45, 9.648, 21.928], [6.976, 9.646, 21.738], [6.94, 4.403, 23.691], [1.689, 7.9, 23.688], [4.558, 1.152, 18.074], [1.726, 6.148, 21.732], [1.722, 9.537, 19.544], [3.16, 8.1, 20.005], [4.45, 6.149, 21.928], [0.314, 0.905, 22.221], [8.202, 9.409, 18.04], [3.673, 5.878, 18.942], [5.846, 4.353, 20.016], [1.763, 2.443, 19.588], [1.819, 6.364, 19.611], [9.381, 7.9, 23.741], [8.252, 0.771, 19.748], [0.317, 7.9, 22.216], [5.568, 7.899, 22.221], [2.981, 6.148, 23.317], [2.98, 2.651, 23.32], [4.13, 7.898, 23.745], [7.251, 5.997, 19.698], [2.981, 9.648, 23.319], [6.973, 2.65, 21.738], [6.937, 0.9, 23.691], [3.695, 6.677, 14.983], [4.012, 1.208, 16.142], [5.834, 7.587, 11.414], [6.178, 6.108, 18.004], [2.291, 1.208, 14.817], [8.592, 7.644, 16.981], [5.864, 8.862, 15.287], [8.411, 0.596, 13.739], [2.072, 4.117, 16.852], [4.657, 7.667, 16.521], [8.876, 1.204, 16.065], [6.856, 9.813, 19.593], [6.885, 1.919, 12.711], [6.409, 3.272, 15.173], [5.462, 1.888, 14.246], [1.128, 8.806, 13.727], [5.272, 9.762, 18.165], [3.157, 5.23, 13.679], [6.453, 0.269, 14.783], [1.199, 10.016, 15.474], [2.382, 8.447, 17.772]]}, "structure_after_r2SCAN": {"cell_angstrom": [10.5, 10.5, 29.0], "elements": "O O O Si O Si Si Si O O O O O O Si O Si Si O O O O O O Si O Si O O Si Si Si O Si O O O Si Si O O O O O O O O Si O O O Si O Si O O O O O O Si O Si O Si O Si O Si O Si O O O O O O O Hf O O O O O O Hf Hf Hf O Hf O Hf O O Hf O O O O O O O O O O Hf O O Hf O O O O Hf O Hf Hf O O O O Hf O Hf O O Hf O O O Hf Hf O O Hf Hf Hf Hf O Hf Hf O O Hf O O O Sm Sc Sc Sm Sc O O Sc O O Sc Sc O O O O O", "tags": "10100011111111100111100011000101010111110011101110101110000000100111000011211211212212221111122212121121122211221111222221211221111121222221222111111111111111111111", "positions_angstrom": [[3.184, 8.8, 10.872], [4.009, 0.845, 5.85], [2.762, 1.242, 19.06], [4.506, 9.771, 5.965], [3.148, 3.468, 6.317], [2.521, 4.906, 6.913], [3.573, 5.004, 9.835], [9.116, 2.954, 9.35], [4.864, 10.212, 12.197], [9.442, 4.629, 11.933], [10.153, 2.151, 13.068], [10.254, 8.282, 16.325], [2.782, 6.107, 10.662], [8.477, 6.979, 12.433], [5.912, 9.206, 11.459], [4.399, 2.02, 8.21], [7.486, 9.611, 6.156], [4.1, 2.188, 9.833], [3.482, 2.901, 13.365], [3.313, 0.898, 10.419], [9.172, 8.642, 10.364], [7.993, 0.663, 6.015], [10.472, 0.589, 6.399], [8.596, 8.468, 5.742], [3.349, 10.261, 11.561], [9.695, 9.331, 12.95], [9.773, 7.464, 6.298], [3.448, 8.718, 5.253], [9.188, 4.302, 8.427], [2.523, 4.243, 13.406], [3.411, 1.947, 6.912], [8.131, 5.537, 11.718], [0.634, 7.739, 5.408], [10.435, 3.316, 11.956], [2.069, 1.305, 7.57], [1.532, 7.523, 12.472], [2.269, 10.496, 12.758], [8.737, 8.511, 11.934], [2.153, 7.537, 11.006], [7.813, 2.984, 10.269], [2.666, 6.396, 6.205], [0.243, 10.16, 8.795], [7.608, 6.061, 10.247], [3.159, 3.477, 10.136], [1.405, 3.948, 12.26], [9.349, 5.873, 6.225], [5.925, 9.772, 9.927], [1.093, 9.169, 16.442], [1.058, 7.813, 9.878], [8.902, 1.745, 8.293], [5.401, 2.484, 10.749], [9.834, 4.478, 6.938], [5.138, 5.233, 10.165], [6.752, 3.027, 11.458], [10.359, 2.781, 10.392], [1.863, 9.152, 7.094], [10.144, 7.732, 7.874], [6.03, 9.548, 5.383], [9.42, 3.087, 6.133], [0.948, 4.583, 7.087], [9.185, 1.55, 6.693], [3.348, 5.159, 8.271], [6.055, 6.549, 10.186], [7.209, 9.273, 7.719], [2.166, 7.961, 5.979], [7.377, 9.453, 12.149], [10.353, 8.618, 9.222], [6.881, 4.542, 12.14], [1.078, 0.036, 7.455], [4.611, 9.432, 7.562], [5.838, 8.989, 8.517], [5.655, 7.423, 8.905], [1.647, 3.992, 14.813], [7.572, 9.052, 15.243], [1.516, 4.943, 23.52], [5.962, 3.213, 17.688], [0.601, 3.329, 17.735], [3.955, 1.434, 23.57], [4.739, 5.048, 17.913], [8.759, 4.969, 16.376], [1.551, 3.196, 21.564], [8.699, 6.922, 18.419], [1.515, 1.443, 23.517], [6.768, 8.437, 23.521], [0.3, 1.407, 19.833], [5.393, 4.937, 22.047], [0.145, 4.939, 22.045], [8.061, 6.686, 23.145], [3.714, 5.437, 16.244], [9.309, 1.077, 18.025], [8.233, 4.854, 19.765], [9.619, 5.028, 18.188], [0.917, 6.02, 17.668], [3.958, 4.936, 23.571], [5.392, 1.435, 22.048], [9.206, 1.438, 23.573], [4.808, 8.205, 13.885], [1.553, 10.187, 21.563], [0.432, 10.413, 17.68], [9.209, 4.938, 23.57], [8.589, 3.102, 18.122], [0.375, 8.415, 19.902], [9.524, 3.19, 21.755], [5.538, 1.616, 19.85], [3.223, 3.655, 18.308], [8.059, 10.185, 23.146], [9.529, 10.191, 21.757], [4.276, 3.185, 21.757], [4.349, 8.309, 18.352], [0.632, 4.932, 19.914], [6.803, 6.688, 21.562], [9.527, 6.688, 21.752], [1.964, 8.11, 15.226], [7.078, 3.094, 19.541], [5.91, 8.38, 19.814], [7.68, 3.36, 16.232], [8.058, 3.188, 23.148], [4.278, 10.184, 21.755], [6.804, 10.182, 21.564], [6.768, 4.94, 23.518], [1.517, 8.436, 23.514], [4.303, 1.661, 17.83], [1.554, 6.684, 21.558], [1.58, 10.04, 19.379], [3.003, 8.627, 19.878], [4.278, 6.685, 21.755], [0.142, 1.441, 22.047], [8.123, 9.932, 17.989], [3.5, 6.394, 18.807], [5.672, 4.885, 19.859], [1.586, 2.967, 19.417], [1.633, 6.878, 19.414], [9.209, 8.436, 23.567], [8.07, 1.316, 19.666], [0.145, 8.437, 22.042], [5.396, 8.435, 22.048], [2.809, 6.685, 23.143], [2.808, 3.187, 23.146], [3.958, 8.435, 23.571], [7.089, 6.533, 19.52], [2.809, 10.184, 23.145], [6.801, 3.186, 21.565], [6.765, 1.436, 23.518], [3.613, 7.064, 14.839], [3.509, 1.741, 16.074], [5.767, 7.586, 11.416], [6.0, 6.618, 17.847], [1.742, 1.684, 14.374], [8.454, 8.274, 16.825], [5.643, 9.361, 15.221], [8.274, 0.53, 13.986], [1.932, 4.548, 16.685], [4.517, 8.119, 16.39], [8.75, 1.625, 16.034], [6.674, 10.362, 19.433], [6.971, 2.039, 12.722], [6.235, 3.739, 15.025], [5.328, 2.357, 14.069], [1.069, 9.0, 13.597], [5.099, 10.277, 17.965], [3.322, 5.603, 13.451], [6.104, 0.786, 14.912], [0.983, 10.333, 15.25], [2.211, 8.854, 17.662]]}, "notes_on_the_results": {"known_limit": "Where our DFT code holds a lanthanide's 4f shell in the core, it uses pslibrary's PAW files with an added f projector. That projector was set by agreement with VASP, so a repeat in VASP isn't wholly independent. "}, "run_times": ["melt and quench of 2 cells with the learned potential PET-MAD, 64 runs (164 atoms): 2,531 to 5,647 s each on 4 vCPUs (AMD EPYC, Intel Xeon).", "r²SCAN relaxation in our DFT code, 128 runs (164 atoms): 131 to 772 s each on 16 vCPUs (AMD EPYC, Intel Xeon).", "HSE06 single point in our DFT code, 4 runs (164 atoms): 539 to 1,003 s each on 16 vCPUs (AMD EPYC, Intel Xeon)."]}